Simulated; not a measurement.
{"formula": "Ni2MnSnO6", "space_group": "R3", "property": "Mössbauer parameters", "of": {"nucleus": "119Sn"}, "method": {"name": "r²SCAN", "program": "dft", "known_error": "In our tests its isomer shifts missed 27 measured ones by 0.12 mm/s on average, and its splittings were typically a quarter off, and too large for tin(II)."}, "notes": ["The parameters are for atoms at rest. Velocities are for the γ ray of 23.87 keV. They are calculated without the U, on the structure and in the magnetic order that r²SCAN+U gave. The splitting has the sign of eQVzz, for the excited level's tabulated quadrupole moment Q of −132 mb (Stone, IAEA, INDC(NDS)-0833, 2021).", "The hyperfine field rests on the calculated magnetic order, leaves out its orbital and dipolar parts, and isn't given as a value. At Sb in Pd₂MnSb it was 15% too large (Phys. Rev. C 13, OSTI 7362589).", "The isomer shift is against CaSnO₃ or SnO₂, from the density at the nucleus by a straight line that is fitted to the measured shifts of 27 sites. How well it ranks similar crystals hasn't been tested.", "Spin–orbit coupling is left out, which can move the gradients at and beside Sn. In our tests it moved some heavy elements' by next to nothing, and Bi's in Bi₂Se₃ by over half.", "The gradients are those of the magnetic state, whose order, uneven filling of the orbitals or slight distortion can give a site a gradient or an asymmetry that the structure's symmetry forbids.", "The remaining notes are on the crystal's structure and ground state.", "In our tests on oxides, the gap in r²SCAN with a U missed measured ones by 0.5 eV on average, and was about as often too wide as too narrow.", "r²SCAN+U can choose the wrong magnetic order, or give one to a crystal that really has none."], "values": {"sites": {"Sn": {"isomer_shift_mm_per_s": 0.26, "quadrupole_splitting_mm_per_s": -0.2, "Vzz_1e21_V_per_m2": 2.37, "asymmetry": 0, "Vzz_axis": "along c", "contact_hyperfine_field_T": null}}}, "structure": {"cell": {"a": 5.086, "c": 13.675}, "sites": [["Ni", "3a", 0, 0, 0], ["Ni", "3a", 0, 0, 0.4973], ["Mn", "3a", 0, 0, 0.699], ["Sn", "3a", 0, 0, 0.204], ["O", "9b", 0.0331, 0.6931, 0.7674], ["O", "9b", 0.0436, 0.3721, 0.2722]], "relaxed_in": "r²SCAN+U (U = 2.4 eV on Ni and 1.7 eV on Mn)", "starting_structure": "a calculated one from the Alexandria database"}, "ground_state": {"method": "r²SCAN+U", "program": "dft", "energy_above_hull_meV_per_atom": 64, "magnetic_order": "ferrimagnetic"}, "notes_on_the_results": {"notes": ["At Sn the calculation gives a contact hyperfine field of +22.2 T, counted as positive along the crystal's net spin moment.", "By Löwdin's projections, Sn's valence shell holds 0.85 s and 1.51 p electrons, of which the p orbital along the axis of Vzz holds 0.50 electrons, and the two across it 0.50 each on average. These counts move charge from anions to cations, so they compare only between sites with like neighbours, and to about 0.03 electron. In our tests an imbalance of under 0.2 electron followed the gradient poorly. In a few test crystals an s electron was worth about +3.6 mm/s of shift, and a p electron −0.4."]}, "run_times": {"this_property": ["r²SCAN single point (10 atoms, 98 k-points, spin-polarised): 12 s on 4 vCPUs (AMD EPYC).", "r²SCAN single point (10 atoms, 432 k-points, spin-polarised): 8 s on 16 vCPUs (AMD EPYC).", "r²SCAN single point with electric field gradients (10 atoms, 432 k-points, spin-polarised): 22 s on 16 vCPUs (AMD EPYC).", "r²SCAN single point (10 atoms, 432 k-points, spin-polarised): 26 s on 16 vCPUs (AMD EPYC).", "Together these used 16 vCPU-minutes."]}}